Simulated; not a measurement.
{"formula": "Ba4AuO", "space_group": "P2_1/m", "property": "band gap", "method": {"name": "HSE06, without phonons or spin–orbit coupling", "program": "dft", "known_error": "In our tests HSE06 closed several narrow gaps, of up to 0.3 eV, and an optical one of 0.75 eV. A zero can also be false where the real crystal has a lower symmetry."}, "notes": ["The calculation keeps the crystal's symmetry, so it could miss a gap that needs orbitals or charges to order, or atoms to pair."], "caution": "The crystal's structure or ground state is in some doubt; see the notes after the results.", "structure": {"cell": {"a": 7.777, "b": 9.648, "c": 7.546, "beta": 88.97}, "sites": [["Ba", "2e", 0.2023, 0.25, 0.3261], ["Ba", "2e", 0.8506, 0.25, 0.7341], ["Ba", "4f", 0.3045, 0.0331, 0.7772], ["Au", "2e", 0.5227, 0.25, 0.0281], ["O", "2e", 0.1632, 0.25, 0.6548]], "relaxed_in": "r²SCAN", "starting_structure": "a calculated one from the Alexandria database"}, "values": {"band_gap_eV": 0.0, "band_gap_with_spin_orbit_eV": null}, "ground_state": {"method": "r²SCAN", "program": "dft", "energy_above_hull_meV_per_atom": 24, "band_gap_eV": 0.0, "band_gap_with_spin_orbit_eV": 0.0, "magnetic_order": "none"}, "notes_on_the_results": {"notes": ["HSE06 with spin–orbit coupling wasn't run, since so plain a metal would have no gap with it either.", "The remaining notes are on the crystal's structure and ground state.", "The crystal's relaxation moved far from the starting structure.", "No moments are counted, by the atomic spheres and the net moment, but the run that gives the ground state's energy is spin-polarised, which the real crystal may not be. Its spin density's absolute value adds up to 0.19 μB per atom. Other results here may be for a state without spin."]}, "run_times": {"this_property": ["HSE06 single point with band energies (12 atoms, 36 k-points, bands at 12 k-points): 27 s on 32 vCPUs (AMD EPYC)."]}}